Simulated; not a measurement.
{"guest": "Ru", "face": "PtSi(011)", "about": "Ru in place of Pt, from the face inwards. That bears on whether it gathers at the face of a growing film of PtSi, or is buried in it. The face was cut from the crystal with a = 5.66, b = 3.63, c = 5.97 Å, with Si outermost.", "method": "Plane-wave PAW DFT in VASP 6.6.1, with its usual datasets at 450 eV. rev-vdW-DF2 made the structures, from the proposals of the learned potential PET-MAD. RPBE, BEEF-vdW and r²SCAN+rVV10 are single points on those, with all lengths scaled to each one's own lattice. The face is an ideal one, in a small cell with no other defect, and energies are electronic unless they say otherwise. The slab is Pt32Si32, 11.3 Å thick with its lowest 20 atoms held, in a cell of 0.79 nm² by 24.9 Å. Its k-mesh is 3×3 for structures and 4×4 shifted for energies, which are extrapolated from a Gaussian smearing of 0.2 eV, and have a dipole correction. The slab's runs have no spin, and each state was tested for a magnet from one start in rev-vdW-DF2. As the clean slab relaxed, an atom moved by 0.34 Å from the ideal cut. Against rev-vdW-DF2's, lengths are +0.7% in RPBE, +0.5% in BEEF-vdW, -0.5% in r²SCAN+rVV10. The guest is counted from solid Ru, and the atom that it replaces from solid Pt, which needn't be in equilibrium with this compound.", "search": "One Pt atom was replaced in each of 2 of its planes. At each site, PET-MAD relaxed 32 starts up to 1.5 Å off the site, and DFT the lowest one or two that stayed within 2.4 Å of it and left the other atoms on theirs. Any structure in which whole planes of the film had slid was set aside, even if lower, since these values are for the unfaulted film. The guest may be lower between the atoms, on top of the face, or where a neighbour has filled the site, none of which is sought here, and nor is any barrier.", "known_errors": ["Our check against measurements, mostly quoted ones, had only lone atoms in pure metals, with no halogen and only two on a lattice site. It added the interstitials' zero-point energies. For the deepest H's energy against the enthalpy of solution in the bulk, in 14 cases (H), rev-vdW-DF2 was off by a mean 0.11 eV (24% of their mean size), and by 21% in the changes between them, which met our mark. The first figure is 42% in RPBE, 52% in BEEF-vdW and 23% in r²SCAN+rVV10. For the face's state against the deepest, beside the enthalpy of segregation, in 15 cases (C, S, Si and H), rev-vdW-DF2 was off by a mean 0.29 eV (23% of their mean size), and by 56% in the changes between them, which missed our mark. The first figure is 25% in RPBE, 25% in BEEF-vdW and 30% in r²SCAN+rVV10. Those on a lattice site were off by 0.70 eV (50%) and 0.75 eV (79%), against measurements that we had marked beforehand as weak.", "In random samples, the differences between a case's states and tops moved by a mean 0.01 eV (1% of their mean size) and at most 0.10 eV, in 174 cases, with two more k-points each way in rev-vdW-DF2. Lone atoms' formation energies then moved by a mean 0.01 eV (1% of their mean size) and at most 0.14 eV, in 171 cases. The Bader charges' grid wasn't tested.", "Our DFT code, a second code with its own datasets, differed on the energies between states and tops by a mean 0.02 eV (1% of their mean size) and at most 0.14 eV, in 122 cases, and in r²SCAN+rVV10 by a mean 0.02 eV (1% of their mean size) and at most 0.15 eV, in 122 cases. It didn't repeat the formation energies.", "On lattice sites, a larger slab moved those differences in rev-vdW-DF2 by a mean 0.11 eV (13% of their mean size) and at most 0.53 eV, in 18 cases, and the formation energies by a mean 0.09 eV (5% of their mean size) and at most 0.59 eV, in 20 cases.", "Between the atoms, a larger slab moved those differences in rev-vdW-DF2 by a mean 0.08 eV (4% of their mean size) and at most 0.37 eV, in 9 cases, and the formation energies by a mean 0.05 eV (4% of their mean size) and at most 0.20 eV, in 9 cases.", "With three times the starts, on the same potential, 1 of 119 states and 1 of 15 tops were new or over 0.05 eV lower."], "sites": [{"site_under_the_outermost_atoms_Å": 1.0, "the_guest_lies": "in the site", "formation_energy_eV": {"rev-vdW-DF2": 0.3, "RPBE": 0.26, "BEEF-vdW": 0.19, "r²SCAN+rVV10": 0.23, "range": "0.11 eV, 45% of their mean size", "signs": "agree"}, "energy_over_that_at_4.0_Å_eV": {"rev-vdW-DF2": 0.45, "RPBE": 0.42, "BEEF-vdW": 0.44, "r²SCAN+rVV10": 0.46, "range": "0.04 eV, 9% of their mean size", "signs": "agree"}, "in_rev-vdW-DF2": {"move_off_the_site_Å": 0.03, "height_over_the_clean_face's_outermost_atoms_Å": -0.96, "nearest_neighbours_Å": {"Si": [2.31, 2.37, 2.4, 2.43, 2.46]}, "bader_charge_e": -0.77, "largest_move_of_a_film_atom_Å": 0.18, "it_and_its_neighbours_Å": "Ru 0.00 0.00 -0.96; Si -0.35 -1.01 -3.00; Si 0.97 -2.02 -0.17; Si -2.20 -0.46 -0.12; Si 2.21 -0.47 -1.85; Si 0.05 2.29 -1.86"}}, {"site_under_the_outermost_atoms_Å": 4.0, "the_guest_lies": "in the site", "formation_energy_eV": {"rev-vdW-DF2": -0.15, "RPBE": -0.16, "BEEF-vdW": -0.25, "r²SCAN+rVV10": -0.23, "range": "0.10 eV, 51% of their mean size", "signs": "agree"}, "in_rev-vdW-DF2": {"move_off_the_site_Å": 0.03, "height_over_the_clean_face's_outermost_atoms_Å": -3.94, "nearest_neighbours_Å": {"Si": [2.36, 2.38, 2.39, 2.43, 2.54, 2.69], "Pt": [2.88]}, "bader_charge_e": -0.7, "largest_move_of_a_film_atom_Å": 0.12, "it_and_its_neighbours_Å": "Ru 0.00 0.00 -3.94; Si 0.80 0.61 -6.08; Si -0.05 2.23 -3.11; Si 2.20 -0.46 -3.13; Si 0.91 -1.97 -5.02; Si -2.24 -0.46 -5.04; Si -0.95 -1.53 -1.94; Pt -1.32 -2.54 -4.19"}}], "run_times": ["rev-vdW-DF2 single points on a crystal at several volumes in VASP, 3 runs (1 to 8 atoms): 353 to 790 s each on 16 vCPUs (AMD EPYC, Intel Xeon).", "RPBE single points on a crystal at several volumes in VASP, 3 runs (1 to 8 atoms): 21 to 208 s each on 16 vCPUs (AMD EPYC).", "BEEF-vdW single points on a crystal at several volumes in VASP, 3 runs (1 to 8 atoms): 384 to 862 s each on 16 vCPUs (AMD EPYC).", "r²SCAN+rVV10 single points on a crystal at several volumes in VASP, 3 runs (1 to 8 atoms): 132 to 845 s each on 16 vCPUs (AMD EPYC).", "a search with the learned potential PET-MAD, 3 runs (64 atoms): 55 to 73 s each on 16 vCPUs (AMD EPYC).", "rev-vdW-DF2 relaxation of a slab in VASP, with the learned potential PET-MAD choosing the steps, 4 runs (64 atoms): 656 to 879 s each on 16 vCPUs (AMD EPYC, Intel Xeon).", "rev-vdW-DF2 single point on a slab in VASP, with Bader's charges by critic2, 3 runs (64 atoms): 338 to 813 s each on 16 vCPUs (AMD EPYC, Intel Xeon).", "RPBE, BEEF-vdW and r²SCAN+rVV10 single points on a slab in VASP, 3 runs (64 atoms): 1,931 to 3,283 s each on 16 vCPUs (AMD EPYC, Intel Xeon).", "rev-vdW-DF2 test for spin in VASP, 3 runs (64 atoms): 1,094 to 1,245 s each on 16 vCPUs (AMD EPYC, Intel Xeon)."]}